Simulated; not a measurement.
{"formula": "SrSn3Br8", "space_group": "R-3m", "property": "Mössbauer parameters", "of": {"nucleus": "119Sn"}, "method": {"name": "r²SCAN+rVV10", "program": "dft", "known_error": "In our tests its isomer shifts missed 27 measured ones by 0.12 mm/s on average, and its splittings were typically a quarter off, and too large for tin(II)."}, "notes": ["The parameters are for atoms at rest. Velocities are for the γ ray of 23.87 keV. The splitting has the sign of eQVzz, for the excited level's tabulated quadrupole moment Q of −132 mb (Stone, IAEA, INDC(NDS)-0833, 2021).", "The isomer shift is against CaSnO₃ or SnO₂, from the density at the nucleus by a straight line that is fitted to the measured shifts of 27 sites. How well it ranks similar crystals hasn't been tested.", "Spin–orbit coupling is left out, which can move the gradients at and beside Sn. In our tests it moved some heavy elements' by next to nothing, and Bi's in Bi₂Se₃ by over half.", "The remaining notes are on the crystal's structure and ground state.", "The gap of a halide in r²SCAN+rVV10 is typically 25 to 35% too narrow, by our tests."], "values": {"sites": {"Sn": {"isomer_shift_mm_per_s": 4.26, "quadrupole_splitting_mm_per_s": -0.23, "Vzz_1e21_V_per_m2": 2.75, "asymmetry": 0.11, "Vzz_axis": "at 65° to its shortest bond (to Br)"}}}, "structure": {"cell": {"a": 8.805, "c": 18.485}, "sites": [["Sr", "3a", 0, 0, 0], ["Sn", "9e", 0.5, 0, 0], ["Br", "6c", 0, 0, 0.2455], ["Br", "18h", 0.1642, 0.8358, 0.58]], "relaxed_in": "r²SCAN+rVV10", "starting_structure": "a calculated one from the Alexandria database"}, "ground_state": {"method": "r²SCAN+rVV10", "program": "dft", "energy_above_hull_meV_per_atom": 52, "magnetic_order": "none"}, "notes_on_the_results": {"notes": ["By Löwdin's projections, Sn's valence shell holds 1.97 s and 1.41 p electrons, of which the p orbital along the axis of Vzz holds 0.44 electrons, and the two across it 0.48 each on average. These counts move charge from anions to cations, so they compare only between sites with like neighbours, and to about 0.03 electron. In our tests an imbalance of under 0.2 electron followed the gradient poorly. In a few test crystals an s electron was worth about +3.6 mm/s of shift, and a p electron −0.4."]}, "run_times": {"this_property": ["r²SCAN+rVV10 single point with electric field gradients (12 atoms, 98 k-points): 11 s on 4 vCPUs (AMD EPYC).", "r²SCAN+rVV10 single point (12 atoms, 98 k-points): 14 s on 4 vCPUs (AMD EPYC).", "Together these used 1.7 vCPU-minutes."]}}